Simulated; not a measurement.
{"formula": "Y2SiO5", "space_group": "C2/c", "property": "point defect", "of": {"defect": "Ni on Y's site", "site": ["Y", "8f", 0.1416, 0.1234, 0.8352]}, "method": {"name": "r²SCAN supercell at one k-point, searched from several starting structures in PBEsol, corrected for its size, and set against HSE06's band edges", "program": "VASP 6.6.1, with our DFT code for the band edges and the permittivity, and pydefect 0.10.1 for the correction", "known_error": "Twenty-nine levels of Ti to Cu, nearly all in tetrahedral semiconductors, were 0.2 eV from measured ones on average, but both in gaps of over 3.5 eV were 0.8 too high; formation energies were 0.5 eV off for Schottky and Frenkel pairs, nearly all in halides, and a like calculation of neutral oxygen vacancies was 0.8 eV off."}, "notes": ["Only the nearest neighbours are listed, so longer bonds may be left out. An element's sites are numbered in the order in which the structure lists them.", "The remaining notes are on the crystal's structure and ground state.", "The gap in r²SCAN is typically 20 to 30% too narrow, by our tests."], "caution": "Some of these results are doubtful; see the notes after them.", "structure": {"cell": {"a": 14.431, "b": 6.739, "c": 10.426, "beta": 122.2}, "sites": [["Y", "8f", 0.0367, 0.2446, 0.4653], ["Y", "8f", 0.1416, 0.1234, 0.8352], ["Si", "8f", 0.1814, 0.4094, 0.3075], ["O", "8f", 0.0178, 0.0954, 0.8974], ["O", "8f", 0.0898, 0.4978, 0.1415], ["O", "8f", 0.1191, 0.2133, 0.3206], ["O", "8f", 0.2036, 0.1466, 0.6751], ["O", "8f", 0.2005, 0.4319, 0.9371]], "relaxed_in": "r²SCAN", "starting_structure": "a measured one from the Crystallography Open Database"}, "values": {"stable_charges": null, "transition_levels": null, "formation_energy_with_fermi_level_at_valence_band_top_eV": null, "formation_energy_with_fermi_level_in_mid_gap_eV": null}, "ground_state": {"method": "r²SCAN", "program": "our DFT code", "energy_above_hull_meV_per_atom": 0, "magnetic_order": "none"}, "notes_on_the_results": {"notes": ["Charges from +1 to −3 were calculated, in a supercell of 96 atoms whose images lie 10.4 Å apart. There, at one mean-value k-point, away from Γ, VASP relaxed 128 defect structures with PBEsol, and then, with r²SCAN, the best at each charge that the defect held. A relaxation stops, often at its first step in the second functional, once it is predicted to gain under 4 meV more in the first or 8 meV in the second, and that gain is counted. One that runs out of steps may have up to 50 meV left. The size correction (after Kumagai and Oba) uses a static permittivity of 10.0 to 12.0 by axis. Each of two sites of Y had its own search through the charges. The numbers here are for the site Y2, on which the defect costs least in PBEsol at a charge of −1.", "The band edges are HSE06's, by our DFT code, 6.5 eV apart. Aligned by the mean electrostatic potential, HSE06's valence-band top lies 0.76 eV below r²SCAN's, and its conduction-band bottom 0.29 eV above r²SCAN's, whose gap is 5.45 eV with the supercell's settings. Unless it is said below, a deep level stays put while those edges move, so its depth changes by that edge's shift.", "The defect's levels aren't settled, since at a charge of −2 and −3 a run didn't finish or didn't settle.", "The study goes on without counting those runs of the defect, so none of the numbers below is settled. As the Fermi level rises through the gap, the defect's charge goes from +1 to 0, then −1, then −3. (+1/0) lies 1.20 eV above the valence-band top and 5.31 eV below the conduction-band bottom. (0/−1) lies 1.95 eV above the valence-band top and 4.55 eV below the conduction-band bottom. (−1/−3) lies 5.57 eV above the valence-band top and 0.94 eV below the conduction-band bottom. It takes more than one electron at once, but there the charge −2 lies 0.05 eV higher, so near that a negative U isn't shown.", "At a charge of −1, with two unpaired electrons and 87% of the atoms' spin on one Ni, it has 6 O at 2.09 to 2.23 Å, where Y had 6 O at 2.21 to 2.29 Å. At a charge of 0, with one unpaired electron and 76% of the atoms' spin on one Ni, it has 6 O at 1.94 to 2.30 Å, where Y had 6 O at 2.21 to 2.29 Å. At a charge of +1, it has 6 O at 1.91 to 2.05 Å, where Y had 6 O at 2.21 to 2.29 Å. At a charge of −3, it has 2 O at 1.81 to 1.84 Å, where Y had 6 O at 2.21 to 2.29 Å (of which 4 O are now 3.29 to 3.80 Å away), and lies 1.6 Å off the site.", "Formation energy, not settled: 0.58 eV with the Fermi level in mid-gap (0.68 eV at the valence-band top and −4.57 eV at the conduction-band bottom), under the conditions of growth that favour the defect most, with chemical potentials, counted from the elements at 0 K, of −1.23 eV for Ni and −8.32 eV for Y, in equilibrium with O₂ gas at 1000 K and 1 bar, solid Y₂Si₂O₇ from the Materials Project and solid NiO from the Materials Project. Where the energy is below zero, the defect would form until it had moved the Fermi level.", "At a charge of 0 the defect can capture an electron from the conduction-band bottom, which frees 4.55 eV. Its luminescence isn't settled, since its levels aren't, so these numbers are only for information. The atoms then move, by 2.6 amu^½ Å in mass-weighted distance, and give 1.29 eV to phonons, so the emission peaks at 3.26 eV. Of that relaxation, 0.37 eV is the correction for the cell's size, mostly for the ions' polarisation beyond it. The motion and its forces are only those within the cell. By the forces that set off that motion, the phonons' mean energy is 67 meV, and so the Huang–Rhys factor is 19. That makes the band 0.69 eV wide at half its height in the cold, and 0.75 eV at 300 K. The two states' parabolas cross 2.1 eV up, which is the classical barrier to capture without light. Any error in HSE06's gap passes into these energies.", "At a charge of +1, −2 and −3 at least one starting structure didn't settle, or rearranged the whole cell, and is left out. Where Ni has a partly filled d or f shell, its levels are less sure, since r²SCAN misplaces such a shell.", "The levels on the other site are only for information, and are from r²SCAN's energies, counted from HSE06's valence-band top. On Y1 it costs 0.44 eV more in mid-gap, and has (+3/+2) at 0.45 eV; (+2/+1) at 1.02 eV; (+1/0) at 1.13 eV; (0/−1) at 1.68 eV; (−1/−2) at 4.93 eV; (−2/−3) at 5.75 eV, though that isn't settled. On Y1 the levels aren't settled, since at a charge of −3 a run didn't finish or didn't settle. So a lower state on another site may have been missed."]}, "run_times": {"this_property": ["Our DFT code, r²SCAN single point (32 atoms, 30 k-points): 17 s on 4 vCPUs (Intel Xeon 6975P-C).", "Our DFT code, HSE06 single point with band energies (32 atoms, 16 k-points, bands at 4 k-points): 2.1 min on 16 vCPUs (AMD EPYC).", "Our DFT code, r²SCAN single point with band energies (32 atoms, 60 k-points, bands at 4 k-points): 10 s on 16 vCPUs (AMD EPYC).", "Our DFT code, r²SCAN DFPT Γ-point phonons, permittivity and Born charges with their ground state (32 atoms, 30 k-points, further k-points of its own for the field's response): 86 s on 16 vCPUs (AMD EPYC).", "pydefect, finite-size charge corrections, 112 runs: 1 to 4 s each on 4 vCPUs, summing to 4.2 min.", "Its runs, timed or not, include those on the perfect crystal, and any on an element, but not those behind its hull of competing phases."]}}